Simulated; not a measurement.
{"formula": "Rb7H5S", "space_group": "Cmcm", "property": "band gap", "method": {"name": "HSE06, without phonons or spin–orbit coupling, but for the values that name the coupling", "program": "dft", "known_error": "In our tests on 150 semiconductors to which it gave 1 to 4 eV, HSE06 missed the measured gap by 0.3 eV on average, and was up to about 1 eV too narrow in ionic ones."}, "notes": ["HSE06's band edges were sought on its k-mesh, at points where the ground state's bands lie at or near their edges, and where its own levels pointed to a narrower gap. So a place that symmetry doesn't fix is usually taken from those bands, and is only rough.", "Coordinates of k are in the reciprocal axes of the conventional cell."], "values": {"band_gap_eV": 3.4, "gap_type": "direct", "valence_top_at": "near k = (0, 0.17, 0)", "conduction_bottom_at": "near k = (0, 0.17, 0)", "least_direct_gap_eV": 3.4, "band_gap_with_spin_orbit_eV": 3.4}, "structure": {"cell": {"a": 4.396, "b": 13.752, "c": 24.654}, "sites": [["Rb", "4c", 0, 0.4644, 0.25], ["Rb", "8f", 0, 0.0956, 0.6126], ["Rb", "8f", 0, 0.1853, 0.1741], ["Rb", "8f", 0, 0.3662, 0.5344], ["H", "4a", 0, 0, 0], ["H", "8f", 0, 0.274, 0.0713], ["H", "8f", 0, 0.458, 0.642], ["S", "4c", 0, 0.7991, 0.25]], "relaxed_in": "r²SCAN+rVV10", "starting_structure": "a calculated one from the Alexandria database"}, "ground_state": {"method": "r²SCAN+rVV10", "program": "dft", "energy_above_hull_meV_per_atom": 22, "band_gap_eV": 2.75, "magnetic_order": "none"}, "notes_on_the_results": {"notes": ["The valence bands are as high at the zone-boundary point k = (0, 1, 0), to within 0.01 eV.", "Spin–orbit coupling doesn't change the gap in r²SCAN on this structure, and so is taken not to change HSE06's."]}, "run_times": {"this_property": ["HSE06 single point with band energies (26 atoms, 20 k-points, bands at 4 k-points): 14 s on 32 vCPUs (AMD EPYC).", "r²SCAN single point (26 atoms, 20 k-points): 21 s on 4 vCPUs (Intel Xeon).", "r²SCAN single point (26 atoms, 48 k-points): 18 s on 16 vCPUs (Intel Xeon).", "r²SCAN single point with band energies, 3 runs (26 atoms, 20 k-points): from 11 s (bands at 16 k-points) to 23 s (bands at 43 k-points) on 16 vCPUs (Intel Xeon), summing to 46 s.", "r²SCAN+SOC single point with band energies (26 atoms, 20 k-points, with a search for the band edges over many further k-points): 43 s on 16 vCPUs (Intel Xeon).", "Together these used 37 vCPU-minutes.", "Of these, the runs added for a study of the band edges with spin–orbit coupling (methods run: r²SCAN, r²SCAN+SOC) used 30 vCPU-minutes.", "A calculation may also rest on runs that weren't added for it."]}}